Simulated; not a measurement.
{"formula": "Sc3Mn3Al7Si5", "space_group": "P6_3/mmc", "property": "a calculation that gave no result", "of": {"calculation": "magnetocrystalline anisotropy", "settings": {"functional": "r2SCAN", "self-consistent": false}}, "method": {"name": "magnetocrystalline anisotropy, for the crystal as relaxed in r²SCAN", "program": "dft"}, "caution": "The crystal's structure or ground state is in some doubt; see the notes after the results.", "structure": {"cell": {"a": 8.278, "c": 8.902}, "sites": [["Sc", "6h", 0.2005, 0.401, 0.25], ["Mn", "6g", 0.5, 0, 0], ["Al", "2b", 0, 0, 0.25], ["Al", "12k", 0.1643, 0.3286, 0.58], ["Si", "4f", "1/3", "2/3", 0.0374], ["Si", "6h", 0.5598, 0.1196, 0.25]], "relaxed_in": "r²SCAN", "starting_structure": "a measured one from the Crystallography Open Database"}, "ground_state": {"method": "r²SCAN", "program": "dft", "energy_above_hull_meV_per_atom": 9, "magnetic_order": "antiferromagnetic"}, "notes_on_the_results": {"notes": ["The anisotropy is not settled, since the spins' response to spin–orbit coupling comes out unstable. An unstable response may be the method's fault, or the calculated collinear order may be no minimum.", "The remaining notes are on the crystal's structure and ground state.", "DFT often gives a metal weak moments that the real one lacks, so this one's may not be real."]}, "run_times": {"this_calculation": ["r²SCAN single point with force-theorem magnetic anisotropy, stopped by an error, 3 runs (36 atoms, 5×5×5 k-mesh, spin-polarised): 2.2 to 5.7 min each on 16 vCPUs (AMD EPYC), summing to 10 min."]}}